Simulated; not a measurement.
{"formula": "TiCl2", "space_group": "P-3m1", "property": "band gap", "method": {"name": "HSE06, without phonons or spin–orbit coupling", "program": "dft", "known_error": "In our tests on 44 magnetic insulators of 3d metals, HSE06 missed the measured gap, mostly an edge of absorption, by 0.7 eV on average, and was usually too wide."}, "notes": ["Whether the gap is direct is judged in the zone of the magnetic cell, which is twice as large as the crystal's primitive cell and folds its bands.", "Excitations within a partly filled d shell can absorb light far below this gap.", "The remaining notes are on the crystal's structure and ground state.", "r²SCAN+U+rVV10 can choose the wrong magnetic order, or give one to a crystal that really has none."], "caution": "The crystal's structure or ground state is in some doubt; see the notes after the results.", "values": {"band_gap_eV": 2.61, "gap_type": "indirect", "least_direct_gap_eV": 2.84, "sizes_of_the_largest_moments_within_atomic_spheres_μB": {"Ti": 1.54}}, "structure": {"cell": {"a": 3.705, "c": 5.792}, "sites": [["Ti", "1a", 0, 0, 0], ["Cl", "2d", "1/3", "2/3", 0.2416]], "relaxed_in": "r²SCAN+U+rVV10 (U = 1.4 eV on Ti)", "starting_structure": "a calculated one from the Materials Project"}, "ground_state": {"method": "r²SCAN+U+rVV10", "program": "dft", "energy_above_hull_meV_per_atom": 0, "band_gap_eV": 2.08, "magnetic_order": "antiferromagnetic", "kind_of_order_is_decided_in_this_method": false}, "notes_on_the_results": {"notes": ["The remaining notes are on the crystal's structure and ground state.", "The crystal's relaxation moved far from the starting structure.", "The lowest calculated mixture of competing phases rests on the fitted energy of Ti, with which that metal's compounds are usually off by 0.1 eV for each of its atoms, and seldom by over 0.3. Alloys and other metal-rich compounds of Ti are left out in r²SCAN+U+rVV10, and one of them might lower the mixture.", "The magnetic order is undecided, since the states that were compared may fill their orbitals differently.", "In its magnetic order, a distortion strains the crystal by up to 0.6%, which is averaged out in the structure that is given."]}, "run_times": {"this_property": ["HSE06 single point with band energies (6 atoms, 54 k-points, bands at 9 k-points, spin-polarised): 25 s on 16 vCPUs (AMD EPYC)."]}}